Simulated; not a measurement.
{"property": "XPS core-level shifts at a defect", "host": "SiGe, ordered as zinc blende (the real alloy is random)", "formula": "SiGe", "space_group": "F-43m", "defect": "B on a site of Si next to an interstitial O", "symbol": "B_Si–O_i(-1)", "charge": -1, "series": ["Core-level shifts of B in SiGe, ordered as zinc blende (the real alloy is random)", "Core-level shifts of O in SiGe, ordered as zinc blende (the real alloy is random)", "Core-level shifts of the host's atoms around a guest on a site of Si next to an interstitial O in SiGe, ordered as zinc blende (the real alloy is random)"], "method": "Every value is calculated by DFT, and not measured, in the plane-wave PAW program VASP 6.6.1. The cell has 216 sites, on a lattice from r²SCAN in our DFT code, with one mean-value k-point, a cutoff of 410 eV, a finer grid for the density than usual and the PAW files B_GW, Ge_GW, O and Si_GW. The Ge that gets a hole has Ge_d_GW instead, whose d shell is in the valence, both with the hole and without, but not in the relaxation or the table of atoms. The start is the lowest state of this charge in an earlier search of many sites, shapes and spins, in r²SCAN and HSE06. Its relaxation is in the meta-GGA r²SCAN, as a closed shell. That state's bonds, charges and core levels are used to choose at most three atoms, within 5.5 Å of the defect. On that structure, r²SCAN, the screened hybrid HSE06 and the GGA PBEsol give each one's binding energy as the difference of two total energies (ΔSCF), without and with a whole core hole. Its electron leaves the cell, the valence electrons relax, and the atoms and the other core electrons are held. The hole has no spin, and there is no spin–orbit coupling. Such an energy holds a constant of the PAW file, so only its shift is given, from a reference in the same supercell. Our own code aligns each cell with the perfect one by its far atoms' core levels, and takes out the potential of a charged defect's images, as Kumagai and Oba's point charges (Phys. Rev. B 89, 195205) in the crystal's calculated static permittivity. Bader charges are from critic2, with the smooth valence density summed in the whole density's basins, so they can differ from all-electron ones. The warm-ups start from neutral atoms' density, which in a charged cell draws a harmless warning from VASP's mixer (BRMIX).", "definitions": "A positive shift is to a higher binding energy. It's that between two peaks of one sample, with one Fermi level, in the limit of few defects. A defect that moves the Fermi level also moves all the peaks together, which isn't counted. A charged defect's own potential is counted, with no screening by free carriers or by a nearby defect of the other sign. The initial-state part is from the Kohn–Sham core level in the ground state, and the screening part is the rest, which is negative where the electrons screen the hole better than at the reference. The final state is the one that an SCF with a closed shell reached, and there are no satellites, widths or intensities. Few atoms lie beside a dilute defect, so a shift doesn't show that its peak could be seen. A small v is a vacancy.", "lab_check": "This method missed its lab check, whose mark was a mean miss of 25%. On 36 shifts of a host's atom with one or two known bonds changed, r²SCAN's mean miss was 0.63 eV, or 56% of the measured shifts' mean size (59% in HSE06 and 52% in PBEsol). Of the 34 that were measured at 0.3 eV or more, it gave 33 the right sign and 1 almost no shift, but it gave the smaller shift of Si–H in silicon the wrong sign. All are lines of O, C, Si, Ge or As, so no metal's line was checked, and none was measured at a lone defect in a bulk crystal. They are of the same bond at a surface, at an interface or in a film, where its strain, screening and charge differ. Our shift was too large in 13 of the 14 where our defect was charged (mostly O–H), and too small in 15 of the 22 where it was neutral. On 6 shifts between two forms of a guest, mostly in heavily doped or implanted samples, r²SCAN's mean miss was 2.55 eV (89%), with every sign right. Most of that miss is from two shifts in SiO₂ between forms of opposite charge, which it made about 2.5 times too large.", "known_error": "In our tests in r²SCAN, a cell about twice as large moved 35 shifts at 16 charged defects by a mean 0.02 eV (1.5% of their mean size) and at most 0.08, and 12 shifts at 6 neutral ones by a mean 0.04 eV (6%) and at most 0.15, at a deep defect in silicon. A cutoff of 600 eV with harder PAW files for the light elements moved 20 shifts by a mean 0.01 eV (0.7%). Like atoms' core levels in the perfect cells differ by up to 0.04 eV, and mostly by under 0.01, so a shift of under 0.1 eV means little. Searching 61 defects again, with three times the random moves, found a lower state at 7 of their 183 stable charges (4%).", "notes": ["With one k-point, atoms that should be alike beside a deep defect in silicon can differ in their places and shifts, and the most shifted of them is the one given. This host's narrow gap probably gives it the same error.", "In our test on one pair of gas molecules, the frozen core of this PAW file for B made the B 1s shift 7% larger than all-electron ΔSCF's in PySCF."], "lines": [{"line": "B 1s", "atom": "B1", "which": "the defect's own B", "neighbours_in_r²SCAN": "4 Ge at 2.09 to 2.15 Å", "against": "the line of B_Ge(-1) in the same crystal", "shift_eV": {"r²SCAN": 0.33, "HSE06": 0.33, "PBEsol": 0.32}, "agreement_between_methods": "The three methods agree on the sign. They span 0.01 eV, or 3% of their mean size.", "parts_in_r²SCAN_eV": {"initial_state": 0.51, "screening": -0.18}, "alignment_and_images_included_in_r²SCAN_eV": 0.01, "reference_sites_in_r²SCAN": [{"neighbours": "4 Si at 2.08 to 2.09 Å"}]}, {"line": "O 1s", "atom": "O2", "which": "the defect's own O", "neighbours_in_r²SCAN": "1 Si at 1.60 Å and 1 Ge at 1.81 Å", "against": "the line of O_i(0) in the same crystal", "shift_eV": {"r²SCAN": -0.37, "HSE06": -0.38, "PBEsol": -0.35}, "agreement_between_methods": "The three methods agree on the sign. They span 0.03 eV, or 8% of their mean size.", "parts_in_r²SCAN_eV": {"initial_state": -0.38, "screening": 0.01}, "alignment_and_images_included_in_r²SCAN_eV": -0.21, "reference_sites_in_r²SCAN": [{"neighbours": "1 Si at 1.61 Å and 1 Ge at 1.80 Å"}]}, {"line": "Ge 2p", "atom": "Ge4", "which": "the Ge whose bonds the defect changes most, or one of several such, which is on or near a site of its own, 1.8 Å from the nearest part of the defect", "neighbours_in_r²SCAN": "1 O at 1.81 Å, 1 B at 2.09 Å and 2 Si at 2.41 Å", "against": "the line of Ge in the perfect crystal", "shift_eV": {"r²SCAN": -0.03, "HSE06": -0.03, "PBEsol": -0.04}, "agreement_between_methods": "The three methods agree that it's within 0.1 eV of zero. They span 0.01 eV.", "parts_in_r²SCAN_eV": {"initial_state": -0.32, "screening": 0.29}, "alignment_and_images_included_in_r²SCAN_eV": -0.2, "reference_sites_in_r²SCAN": [{"neighbours": "4 Si at 2.40 Å", "Bader_charge_e": -0.35}]}], "structure_in_r²SCAN": {"shape": "One B lies on a 4-fold site of Si, with 4 Ge at 2.09 to 2.15 Å. One O lies between the sites, with 1 Si at 1.60 Å and 1 Ge at 1.81 Å. Those two atoms are 3.33 Å apart. Of the host's other atoms, these have drawn apart: Ge–Si from 2.40 to 3.31 Å.", "largest_force_eV_per_Å": 0.03, "triplet_above_the_closed_shell_at_this_structure_and_k_point_eV": 1.12, "nearest_and_most_shifted_atoms": {"columns": "atom, x, y and z (Å from the defect's middle), and initial-state shift (eV; B 1s, Ge 2p, O 1s and Si 2p) from its own site in the perfect crystal, or for one of the defect's own atoms from its reference. The initial-state shifts of Ge are rough here, with the d shell frozen, which has moved them by up to 0.6 eV, or more than their size", "rows": ["B1 0.471 -1.085 -1.172 +0.51", "O2 -0.471 1.085 1.173 -0.38", "Si3 0.664 1.950 1.895 -0.26", "Ge4 -1.018 -0.053 -0.127 -0.37", "Ge5 -0.767 -2.324 -2.398 -0.31", "Ge6 1.713 0.212 -2.347 -0.27", "Ge7 1.710 -2.260 0.132 -0.27", "Si8 -2.347 -1.141 1.559 -0.42", "Ge9 -0.838 3.259 3.177 -0.46", "Si10 -2.327 1.656 -1.206 -0.42", "Ge11 1.968 0.394 3.127 -0.46", "Ge12 1.934 3.178 0.303 -0.42", "Ge13 -3.611 0.353 2.989 -0.10", "Si14 -2.252 1.758 4.417 -0.15", "Si15 0.477 -3.778 -3.857 -0.28", "Si16 3.207 -3.738 -1.088 -0.26", "Ge17 -3.737 0.327 -2.573 -0.34", "Ge18 -3.755 -2.514 0.248 -0.37"]}, "references": {"B_Ge(-1)": "One B lies on a 4-fold site of Ge, with 4 Si at 2.08 to 2.09 Å.", "O_i(0)": "One O lies between the sites, with 1 Si at 1.61 Å and 1 Ge at 1.80 Å. Of the host's other atoms, these have drawn apart: Ge–Si from 2.40 to 3.29 Å."}, "primitive_cell_Å": ["2.7734 -2.7734 0.0000", "-2.7734 0.0000 -2.7734", "2.7734 2.7734 0.0000"], "supercell_matrix": [[3, 6, 3], [3, 0, 3], [3, 0, -3]], "nearest_image_Å": 16.6}, "run_times": ["r²SCAN relaxation in VASP, with core levels and a triplet's single point, 3 runs (216 to 217 atoms): 1,499 to 3,457 s each on 16 vCPUs (AMD EPYC).", "r²SCAN relaxation of the perfect cell in VASP, with core levels (216 atoms): 697 s on 16 vCPUs (AMD EPYC).", "r²SCAN single point in VASP, and its Bader charges in critic2, 4 runs (216 to 217 atoms): 841 to 1,479 s each on 16 vCPUs (AMD EPYC, Intel Xeon).", "r²SCAN single points without a core hole and with each, in VASP, from a semilocal warm-up, 5 runs (216 to 217 atoms): 925 to 1,714 s each on 16 vCPUs (AMD EPYC, Intel Xeon).", "HSE06 single point without a core hole, in VASP, from a semilocal warm-up, 6 runs (216 to 217 atoms): 1,631 to 2,989 s each on 16 vCPUs (AMD EPYC, Intel Xeon).", "HSE06 single point with a core hole, in VASP, from a semilocal warm-up, 6 runs (216 to 217 atoms): 1,258 to 3,322 s each on 16 vCPUs (AMD EPYC).", "PBEsol single points without a core hole and with each, in VASP, from a semilocal warm-up, 5 runs (216 to 217 atoms): 280 to 1,062 s each on 16 vCPUs (AMD EPYC, Intel Xeon).", "PBEsol single point without a core hole, in VASP, from a semilocal warm-up (216 atoms): 227 s on 16 vCPUs (Intel Xeon)."]}